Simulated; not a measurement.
{"formula": "Nb2RuPtSn2", "space_group": "I-42d", "property": "spin–orbit splittings at the band edges", "method": {"name": "r²SCAN with spin–orbit coupling", "program": "dft", "known_error": "In our tests on 11 semiconductors with no atom heavier than tellurium, r²SCAN's split-off energies were typically 5% under the measured ones (in Carrier and Wei, arXiv:cond-mat/0403409), while its gaps are usually too narrow, and its spin splittings have had only one test against measurement (Sakano et al., arXiv:1205.3005)."}, "notes": ["The bands, and so the gap, were made self-consistent with spin–orbit coupling, with no atom moved.", "Coordinates of k are in the reciprocal axes of the conventional cell.", "The remaining notes are on the crystal's structure and ground state.", "In an intermetallic compound, boride, carbide or silicide of a transition metal, the gap in r²SCAN can be too wide as well as too narrow."], "structure": {"cell": {"a": 6.215, "c": 12.394}, "sites": [["Nb", "8d", 0.241, 0.25, 0.125], ["Ru", "4a", 0, 0, 0], ["Pt", "4b", 0, 0, 0.5], ["Sn", "8d", 0.7531, 0.25, 0.125]], "relaxed_in": "r²SCAN", "starting_structure": "a calculated one from the Open Quantum Materials Database"}, "values": {"r²SCAN_gap_without_the_coupling_eV": 0.76, "r²SCAN_gap_with_the_coupling_eV": 0.73, "valence_top_at": "near k = (0.5, 0.5, 0.08)", "conduction_bottom_at": "zone-boundary point k = (0, 0, 1)", "valence_spin_splitting_meV": 8, "valence_spin_splitting_coefficient_α_eV_Å": 0.21, "conduction_spin_splitting_meV": 0}, "ground_state": {"method": "r²SCAN", "program": "dft", "energy_above_hull_meV_per_atom": 0, "magnetic_order": "none"}, "notes_on_the_results": {"notes": ["Without the coupling, neither edge is a threefold level that lies clear of the other bands, so no split-off energy is given.", "Spins at the valence edge: the band's two branches lie 8.2 meV apart. The edge lies 0.042 Å⁻¹ from the zone-boundary point k = (0.5, 0.5, 0), where time reversal makes them meet, and 1.3 meV higher than the band there. Near that point they part by 2αk, with a linear coefficient α of 0.21 eV Å along [1 1 0], 0.10 along [0 0 1], and next to nothing at right angles to both. The edge's offset is partly in a direction with less splitting, and parts the levels only as 0.020 Å⁻¹ would at the largest α. The spins keep mostly to one axis, along [1 −1 0]. Their component along it makes up 100% of their squared length, with each direction of k weighted by its splitting squared. The points that are equivalent to it, or nearly, have other axes, and over them all the share is 50%. Rashba's pattern makes up 50% of the spins' squared length, with the same weights.", "Spins at the conduction edge: the band's two branches lie within 1 meV of each other. At the zone-boundary point k = (0, 0, 1) the level is fourfold, or nearly, so no one linear coefficient describes it."]}, "run_times": {"this_property": ["r²SCAN+SOC single point with band energies (12 atoms, 75 k-points, with a search for the band edges over many further k-points): 50 s on 16 vCPUs (AMD EPYC)."]}}